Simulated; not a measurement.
{"formula": "EuOF", "space_group": "R-3m", "property": "lattice thermal conductivity", "of": {"temperature_K": 300}, "method": {"name": "the phonons' Boltzmann equation with three-phonon, four-phonon and isotope scattering but none by spins, and wave-like tunnelling between branches, on forces from r²SCAN", "program": "The DFT code, phono3py 4.13 and FourPhonon 1.3, with our own scripts for the force constants", "known_error": "In our test of r²SCAN near 300 K on 44 crystals that are bonded in three dimensions, it lay typically 13% above single crystals' measured values and 50% above polycrystals', and one in ten was off by a factor of 2. None of those was a metal or a magnet, or held hydrogen."}, "notes": ["The crystal is taken as perfectly ordered, and any mixing of its elements on one kind of site, as in a solid solution, would usually lower the conductivity, and greatly if their masses differ widely.", "The conductivity is a mean over directions, for the perfect lattice as it is at 0 K, whether or not that survives to this temperature.", "The force constants were fitted to the forces in 62 randomly displaced supercells, with Born charges found by perturbation theory with PBEsol+U, on the crystal as relaxed in that, with a U of 8.8 eV on Eu.", "The forces are those of the antiferromagnetic state that was calculated, at 0 K. Heat that the spins carry is left out, and so is their scattering of phonons. That scattering would lower the lattice's part, above all where the spins are disordered. In our test at 300 K, MnF₂, MnO and MnTe, and NiO and Fe₂O₃ with a U, came out at 0.7 to 1.4 times their measured conductivities, but Cr₂O₃ at 3.4 times.", "The strongest bonds set the cubic forces' share, which says little of a loosely held atom.", "The carriers' medians are weighted by the heat that each mode carries, and that of the free path needn't be the product of the other two. These medians follow whichever modes still carry the heat, so more scattering can raise them.", "Branches are counted from the lowest at each wavevector.", "The phonons' mesh has 2,025 wavevectors, and a listed mode's share of the heat is that of all its equivalent wavevectors together. The modes nearest Γ also stand for the longer waves that the mesh misses, so their shares, and those of the lowest frequencies, depend on the mesh.", "Tunnelling between branches is in the conductivity, and is left out of the shares of the heat and of the medians.", "The heat capacity and the diffusivity too are the vibrations' alone.", "Wavevectors q are in the reciprocal axes of the conventional cell.", "The remaining notes are on the crystal's structure and ground state.", "r²SCAN puts Eu's filled 4f levels too high, which narrows the gap of a compound of divalent Eu or closes it, and its volume can be 5% too small. It also binds trivalent Eu too weakly, by about 0.6 eV for each Eu atom beyond its usual error, in our test against measurement.", "Beside the open 4f shell of trivalent Ce, Eu or Yb, the gap in r²SCAN usually opens at the 4f levels, and was 4 to 8 times too narrow in our tests on five oxides.", "r²SCAN can choose the wrong magnetic order, or give one to a crystal that really has none."], "caution": "The crystal's structure or ground state is in some doubt; see the notes after the results.", "structure": {"cell": {"a": 3.892, "c": 19.261}, "sites": [["Eu", "6c", 0, 0, 0.2421], ["O", "6c", 0, 0, 0.1224], ["F", "6c", 0, 0, 0.3705]], "relaxed_in": "r²SCAN", "starting_structure": "a calculated one from the Materials Project"}, "values": {"conductivity_W_per_m_K": 8.3, "conductivity_by_axis_W_per_m_K": {"a": 9.3, "b": 9.3, "c": 6.3}, "isotopically_pure_conductivity_W_per_m_K": 8.4, "conductivity_in_100_nm_grains_W_per_m_K": 5.4, "conductivity_by_axis_within_one_100_nm_grain_W_per_m_K": {"a": 6.2, "b": 6.2, "c": 3.9}, "frequency_below_which_heat_is_carried_in_100_nm_grains_cm-1": {"50%": 95, "90%": 225}, "percent_of_heat_by_the_lowest_three_branches_in_100_nm_grains": 64, "lattice_thermal_diffusivity_mm2_per_s": 3.3, "isochoric_heat_capacity_MJ_per_m3_K": 2.54, "heat_carriers": {"median_free_path_nm": 31, "median_speed_km_per_s": 2.7, "median_lifetime_ps": 9.8, "percent_of_heat_capacity_that_carries_half_the_heat": 1.2}, "frequency_below_which_heat_is_carried_cm-1": {"50%": 63, "90%": 172}, "percent_of_heat_by_frequency_cm-1": {"0 to 50": 42, "50 to 100": 26, "100 to 150": 18, "150 to 200": 6, "200 to 250": 2, "250 to 300": 3, "over 300": 3}, "percent_of_heat_by_branch": {"1": 24, "2": 27, "3": 25, "4": 7, "5": 7, "6": 2, "7 to 18": 8}, "modes_that_carry_the_most_heat": [{"branch": 3, "at": "q = (1/15, 0, 0)", "equivalent_wavevectors": 6, "frequency_cm-1": 35, "speed_km_per_s": 5.3, "lifetime_ps": 78, "percent_of_heat": 7.3}, {"branch": 1, "at": "q = (1/15, 0, 0)", "equivalent_wavevectors": 6, "frequency_cm-1": 19, "speed_km_per_s": 2.9, "lifetime_ps": 120, "percent_of_heat": 3.3}, {"branch": 2, "at": "q = (1/15, 0, 0)", "equivalent_wavevectors": 6, "frequency_cm-1": 20, "speed_km_per_s": 3.1, "lifetime_ps": 86, "percent_of_heat": 2.8}, {"branch": 3, "at": "q = (1/15, 0, 1/3)", "equivalent_wavevectors": 6, "frequency_cm-1": 48, "speed_km_per_s": 5.4, "lifetime_ps": 34, "percent_of_heat": 2.8}, {"branch": 2, "at": "q = (0, 1/15, 1/3)", "equivalent_wavevectors": 6, "frequency_cm-1": 28, "speed_km_per_s": 3.1, "lifetime_ps": 88, "percent_of_heat": 2.3}, {"branch": 3, "at": "q = (0, 1/15, 1/3)", "equivalent_wavevectors": 6, "frequency_cm-1": 45, "speed_km_per_s": 5.0, "lifetime_ps": 27, "percent_of_heat": 1.8}, {"branch": 1, "at": "q = (0, 1/15, 1/3)", "equivalent_wavevectors": 6, "frequency_cm-1": 24, "speed_km_per_s": 2.8, "lifetime_ps": 74, "percent_of_heat": 1.7}, {"branch": 3, "at": "q = (0, 0, 1/3)", "equivalent_wavevectors": 2, "frequency_cm-1": 29, "speed_km_per_s": 5.0, "lifetime_ps": 63, "percent_of_heat": 1.6}], "heat_capacity_weighted_anharmonic_linewidth_percent_of_frequency": 2.1, "cubic_forces_at_classical_thermal_displacements_percent_of_harmonic": 16, "four_phonon_percent_of_heat_carrying_phonons_scattering": 4, "tunnelling_percent_of_conductivity": 3}, "ground_state": {"method": "r²SCAN", "program": "dft", "energy_above_hull_meV_per_atom": 0, "magnetic_order": "antiferromagnetic", "kind_of_order_is_decided_in_this_method": false}, "notes_on_the_results": {"notes": ["The conductivity would be 5% higher without four-phonon scattering, and unchanged in the relaxation-time approximation.", "Our own correction for the longest sound waves, which phono3py's mesh samples poorly, gives 12% of the conductivity.", "The grains' walls are taken to scatter every phonon. The conductivity in grains includes 0.23 W/(m K) of tunnelling, which was calculated again with the walls' scattering added to the modes' widths. The values by axis within one grain include tunnelling.", "By the fitted force constants, the lowest optical mode at Γ is 107 cm⁻¹, moving the atoms mostly perpendicular to c, with 96% of its kinetic energy on Eu; and the lowest mode of the waves that double the cell, at q = (0, 0, 3/2), is 60 cm⁻¹, moving the atoms mostly perpendicular to c, with 90% of its kinetic energy on Eu. A mode can be low because its atoms are heavy, so these shares needn't show which atom is held most loosely.", "A separate calculation of its harmonic spectrum, by frozen waves, found no imaginary mode at its own wavevectors.", "The remaining notes are on the crystal's structure and ground state.", "Its Eu has a moment of about 6 μB, which marks it as trivalent, or nearly so. The real trivalent ion has no moment in its ground state, since its orbital moment, which is left out here, cancels its spin. r²SCAN also puts its one empty majority-spin 4f level at or just above the Fermi level, which closes any real gap or makes it far too narrow.", "The magnetic order is undecided, since the lowest states are too close to rank with confidence.", "The gap depends on the order: in r²SCAN and on the same k-points, another state, with a net moment of 6.0 μB per formula unit, has a gap that is 0.15 eV narrower."]}, "run_times": {"this_property": ["Drawing of randomly displaced supercells: 1 s on 4 vCPUs (Intel Xeon).", "r²SCAN single point, 66 runs (spin-polarised): from 33 s (48 atoms, 32 k-points) to 2.1 min (60 atoms, 54 k-points) on 16 vCPUs, summing to 71 min.", "PBEsol+U single point, 5 runs (12 atoms, spin-polarised): from 6 s (49 k-points, light settings) to 12 s (256 k-points) on 4 vCPUs (AMD EPYC), summing to 41 s.", "PBEsol+U search for the lowest filling of the orbitals, 2 runs (12 atoms, 16 k-points, spin-polarised, light settings): 5 to 10 s each on 4 vCPUs (AMD EPYC).", "PBEsol+U relaxation (12 atoms, 64 k-points, spin-polarised, 6 steps): 15 s on 4 vCPUs (AMD EPYC).", "PBEsol+U single point with band energies (12 atoms, 256 k-points, bands at 60 k-points, spin-polarised): 11 s on 16 vCPUs (AMD EPYC).", "PBEsol+U single point with band energies (12 atoms, 256 k-points, bands at 18 k-points, spin-polarised): 14 s on 4 vCPUs (AMD EPYC).", "PBEsol+U DFPT permittivity and Born charges with their ground state (12 atoms, 98 k-points, spin-polarised): 2.0 min on 16 vCPUs (AMD EPYC).", "phono3py and FourPhonon, phonon Boltzmann transport with three-phonon scattering and randomly sampled four-phonon processes, after a fit of force constants to given forces (6 atoms, 2,025 three-phonon q-points): 5.0 min on 16 vCPUs (AMD EPYC).", "Together these used 21 vCPU-hours."]}}